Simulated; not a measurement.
{"property": "capture of carriers at a defect's level", "host": "monoclinic HfO₂", "formula": "HfO2", "space_group": "P2_1/c", "defect": "In on a site of Hf next to a vacancy of O", "symbol": "In_Hf–v_O", "level": "(-1/-2)", "lies_on": "site 2 of O's 2 kinds (3 Hf at a mean 2.08 Å in the crystal)", "series": ["Capture at the levels of In_Hf–v_O in monoclinic HfO₂", "Capture at the (-1/-2) level of In_Hf in monoclinic HfO₂, alone and with a neighbouring defect", "Capture at the (-1/-2) level of v_O in monoclinic HfO₂, alone and with a neighbouring defect"], "method": "Every value is calculated by DFT, and not measured, in our plane-wave PAW DFT code. Each is under its method's name: the screened hybrid HSE06; DD-r²SCAN, which is r²SCAN with a share of 1/ε∞ = 0.22 of unscreened exact exchange; the middle-range hybrid HISS; or plain r²SCAN, whose gap is too narrow. The cell has 144 sites, on r²SCAN's lattice, with one mean-value k-point and smooth cutoffs centred on 510 eV (HSE06 and HISS) and 540 eV (DD-r²SCAN and r²SCAN). Each charge's start came from a search of many sites, shapes and spins in r²SCAN and HSE06, on an earlier build. HSE06 relaxed those starts. To find two states that a downhill path joins, one charge's structure is then given the other charge and relaxed. Each method relaxed both states at those spins, and followed each along the line through the minima, with closed shells kept unpolarised. Lower electronic states were searched for at both minima's structures, and not at the other points. The points take a looser SCF tolerance than the default, which moved a test's energy by under 0.2 meV. Where the carrier leaves its orbital on the defect, the difference of the two curves is extended as a straight line. Levels have Kumagai and Oba's correction (Phys. Rev. B 89, 195205), and count from that method's own band edges. The ions beyond the cell are added, as a second vibration that a point charge displaces, to the relaxation energies, Huang–Rhys factors, light, barriers and cross-sections. Cross-sections follow Alkauskas, Yan and Van de Walle (Phys. Rev. B 90, 075202), on each method's anharmonic curves. All take HSE06's electron–phonon coupling with the bands within 26 meV of the edge, uncorrected for the cell's charge, and a point charge's Sommerfeld factor at HSE06's harmonic mean mass. That analysis is by our own code. There is no spin–orbit coupling, dispersion term, vibrational entropy or narrowing of the gap by vibrations.", "lab_check": {"result": "This kind missed most of the marks that were set before it was compared with measurements. Only its levels passed. The figures are HSE06's, mostly for Si, Ge and GaN, and no gate oxide or silicon nitride was checked.", "levels": "Passed in HSE06 and DD-r²SCAN, and missed in the other two. 55 of 57 were found, and missed by 0.13 eV on average (10% of the gap), and by up to 0.67. DD-r²SCAN's missed by 0.13, HISS's by 0.18 and r²SCAN's by 0.28. Differences within a host missed by 0.14 eV, which is 90% of their mean size, though those over 0.2 eV had the right sign in 93% of pairs. The only three in oxides (Ga₂O₃ and ZnO) were all about 0.4 eV too shallow (34 to 71% of their depth). HSE06's gaps of GaN and AlN are 8% too narrow, and the other hybrids' 5 to 16% too wide. Oxides' gaps may be further off.", "relaxation_energies": "Missed. 20 were too large by 0.17 eV on average (53% of the measured mean), as an offset and not a factor, and the other hybrids' were larger still. In GaN about 0.07 eV of that comes from how the measured ones are defined. Changes within a host were good to 28%, and those over 0.1 eV had the right sign in 96% of pairs. Ten phonon energies were 37% too low, largely as they leave out the ions beyond the cell.", "light": "Missed. All 16 energies were too low, by 0.45 eV on average (17%; DD-r²SCAN's missed by 12% and HISS's by 11%) and by up to 1.3 in ZnO, though changes over 0.2 eV within a host all had the right sign. Ten widths in GaN were within 11% on average, but their order was unreliable.", "cross_sections": "Missed badly. 30 of 44 got a value. The 16 that release under three times their relaxation energy were off by a median factor of 10, and by up to 10⁵. The other 14 were off by a median factor of about 6,000, and by up to 10¹⁰ or more, nearly all too low, as were all 7 at attractive centres.", "barriers": "Missed. The cross-sections' own had a value for only 11, which missed by 0.02 eV on average, or as much as their size. Of the 16 classical barriers on the curves, 8 were under 0.1 eV, and the rest were 0.12 to 2.3 eV. So a high barrier or a small cross-section here doesn't show that the real capture is slow."}, "known_error": "A random sample, of 69 levels of 25 defects, was repeated in HSE06 in a cell about twice as large, at one k-point. In gaps over 2 eV the levels moved by 0.3% of the gap on average, the relaxation energies by 1.5% of their mean and the barriers by 5% of theirs. In narrower gaps those were 1.3%, 7% and 27%, the last mostly in a few cases. Cross-sections typically moved under twofold, but at worst by over 10⁵ (in Ge). By the later, fuller set of those repeats, about one in nine distances between the minima, and one in seven Huang–Rhys factors, moved by 10% or more. Searching 26 crossings in all coordinates changed their barriers by about 20% of their mean, and lowered 5 by over 0.1 eV. In a small cell, VASP's HSE06 repeated 172 sums of the two relaxation energies to 0.3% of their mean in the wider gaps, and to 0.5% in the narrower. In one more it ended in another electronic state, and was 55% higher. A barrier that rests on an extended curve is rough. Searching 61 defects again, with three times the random moves, found a lower state at 7 of their 183 stable charges (4%).", "definitions": "Q is the mass-weighted distance along the straight line from the higher charge's minimum (x = 0) to the lower's (x = 1). A charge's relaxation energy is its energy at the other's structure above its own minimum. Its phonon energy is from the cell's curvature along Q about that minimum, and its Huang–Rhys factor counts the phonons in its relaxation. A barrier on the curves is the least classical energy at which the two states meet, with the carrier at its band's edge. Tunnelling or a crossing off the line can make a real activation energy far lower, and a repulsive centre's field adds to it. Marcus's is (released − λ)²/4λ, for the mean relaxation energy λ, where the two are within twofold. A capture is inverted if it releases more than the final charge's relaxation energy. Light's energies are vertical ones, between the level and that band's edge. They're given where they lie in the gap and both charges keep the carrier on the defect, and don't show that it glows. A width is at half height, for a Gaussian. It takes one vibration along the line for all those in the cell, and so is narrower than they would give wherever soft and stiff ones both take part. A cross-section is for direct capture by many phonons alone, into one final structure, and is the coefficient over √(3kT/m), with the density-of-states mass. It leaves out capture through excited or hydrogen-like states, other vibrations, Auger capture and light, so a real one can be far larger. The carrier is taken to be in its band, though many oxides trap holes by themselves. A host's atom between the sites, with an empty site beside it, has sometimes just swung aside by about 1 Å, with its bonds whole. A small v is a vacancy.", "notes_with_values_in_HSE06_unless_they_name_another_method": ["In this host HSE06 traps a hole with no defect, about 0.11 eV from its band's edge. So a defect binds one only by as much as its level is deeper than that.", "Some of these results are doubtful; see the notes after them."], "band_gap_eV": {"HSE06": 5.72, "DD-r²SCAN": 6.58, "HISS": 6.58, "r²SCAN": 4.59}, "level_above_valence_band_eV": {"HSE06": 5.48, "DD-r²SCAN": 5.98, "HISS": 6.22, "r²SCAN": 4.64}, "distance_between_the_minima_u½Å": {"HSE06": 2.35, "DD-r²SCAN": 2.37, "HISS": 2.34, "r²SCAN": 2.26}, "longest_move_of_an_atom_Å": {"HSE06": 0.14, "DD-r²SCAN": 0.14, "HISS": 0.14, "r²SCAN": 0.14}, "part_of_each_relaxation_energy_from_ions_beyond_the_cell_eV": 0.28, "states": [{"charge": -1, "net_spin_μB": 0, "structure_in_HSE06": "One In lies 0.80 Å from a 7-fold site of Hf, with 4 O at 2.17 to 2.45 Å. A 3-fold site of O is empty, 1.27 Å from the In.", "relaxation_energy_eV": {"HSE06": 0.9, "DD-r²SCAN": 0.94, "HISS": 0.95, "r²SCAN": 0.84}, "phonon_energy_meV": {"HSE06": 30, "DD-r²SCAN": 31, "HISS": 32, "r²SCAN": 30}, "Huang_Rhys_factor": {"HSE06": 24.0, "DD-r²SCAN": 25.0, "HISS": 24.0, "r²SCAN": 22.0}}, {"charge": -2, "net_spin_μB": 1, "structure_in_HSE06": "One In lies 0.87 Å from a 7-fold site of Hf, with 4 O at 2.16 to 2.55 Å. A 3-fold site of O is empty, 1.22 Å from the In.", "relaxation_is_a_rough_one_from_an_extended_curve_in": "HSE06 and r²SCAN", "relaxation_energy_eV": {"HSE06": 0.79, "DD-r²SCAN": 0.83, "HISS": 0.85, "r²SCAN": 0.72}, "phonon_energy_meV": {"HSE06": 29, "DD-r²SCAN": 30, "HISS": 31, "r²SCAN": 28}, "Huang_Rhys_factor": {"HSE06": 21.0, "DD-r²SCAN": 22.0, "HISS": 22.0, "r²SCAN": 19.0}}], "electron_capture": {"reaction": "In_Hf–v_O(-1) + e⁻ → In_Hf–v_O(-2)", "centre": "repulsive", "energy_released_eV": {"HSE06": 0.24, "DD-r²SCAN": 0.6, "HISS": 0.35, "r²SCAN": -0.05}, "barrier_on_the_curves_eV": {"HSE06": 0.11, "DD-r²SCAN": 0.02, "HISS": 0.08, "r²SCAN": 0.22}, "Marcus's_barrier_eV": {"HSE06": 0.11, "DD-r²SCAN": 0.02, "HISS": 0.08, "r²SCAN": 0.22}, "absorbed_light_that_frees_the_carrier_eV": {"HSE06": 1.13, "DD-r²SCAN": 1.54, "HISS": 1.31, "r²SCAN": 0.78}, "direct_multiphonon_cross_section_at_300_K_cm²": {"HSE06": 2e-18, "DD-r²SCAN": 6.4e-17, "HISS": 5.3e-18, "r²SCAN": 1.5e-20}, "its_range_among_the_hybrids_in_decades": 1.5, "in_HSE06": {"coupling_eV_per_u½Å": 0.028, "coupling_taken_at": "In_Hf–v_O(-2)", "Sommerfeld_factor_at_300_K": 0.009, "coefficient_at_300_K_cm³_per_s": 1.9e-11, "cross_section_cm²": {"150 K": 1.3e-19, "450 K": 7.9e-18}, "its_activation_energy_near_300_K_eV": 0.1}}, "hole_capture": {"reaction": "In_Hf–v_O(-2) + h⁺ → In_Hf–v_O(-1)", "centre": "attractive", "energy_released_eV": {"HSE06": 5.48, "DD-r²SCAN": 5.98, "HISS": 6.22, "r²SCAN": 4.64}, "barrier_on_the_curves_eV": {"HSE06": "over 2.5", "DD-r²SCAN": "over 2.5", "HISS": "over 2.5", "r²SCAN": "over 2.5"}, "Marcus's_barrier_eV": {"HSE06": "over 2.5", "DD-r²SCAN": "over 2.5", "HISS": "over 2.5", "r²SCAN": "over 2.5"}, "emitted_light_eV": {"HSE06": 4.59, "DD-r²SCAN": 5.04, "HISS": 5.27, "r²SCAN": 3.8}, "its_width_at_0_K_eV": {"HSE06": 0.49, "DD-r²SCAN": 0.5, "HISS": 0.5, "r²SCAN": 0.48}, "doubts_on_the_cross_section": "In HSE06 the capture releases over three times its relaxation energy, where one vibration gives far too little, and other routes usually take over. The coupling along the line is very weak, as it is where symmetry forbids it, so other vibrations, or a band just past the edge, may carry the capture. An attractive centre often captures much faster through its hydrogen-like states.", "direct_multiphonon_cross_section_at_300_K_cm²": {"HSE06": "under 1e-24", "DD-r²SCAN": "under 1e-24", "HISS": "under 1e-24", "r²SCAN": "under 1e-24"}, "in_HSE06": {"coupling_eV_per_u½Å": 0.0013, "coupling_taken_at": "In_Hf–v_O(-2)", "Sommerfeld_factor_at_300_K": 30.0}}, "agreement_between_methods": {"the_level_lies": {"in the gap's upper half": "HSE06, DD-r²SCAN and HISS", "outside the gap": "r²SCAN"}, "the_lower_barrier_on_the_curves_is": {"the electron's": "HSE06, DD-r²SCAN, HISS and r²SCAN"}, "the_electron's_capture_is": {"not inverted": "HSE06, DD-r²SCAN, HISS and r²SCAN"}, "the_hole's_capture_is": {"inverted": "HSE06, DD-r²SCAN, HISS and r²SCAN"}, "range_of_λ_among_the_hybrids_as_percent_of_its_mean": 6}, "atoms_in_HSE06": {"orbital_that_takes_the_carrier": "By Löwdin's projections at x = 0.5 and one k-point, which can make like atoms differ, it has 42% on Hf1 (mostly d), 12% on Hf3 (mostly d), 8% on Hf4 (mostly d) and 5% on In1 (mostly p), and 6% on the half of the atoms that is furthest from the defect.", "bonds_and_near_distances_that_change_most_Å_from_-1_to_-2": ["Hf1–In1 3.183 → 3.053", "Hf5–O9 2.248 → 2.141", "O5–In1 2.454 → 2.548", "O11–Hf1 2.153 → 2.247", "O10–Hf1 2.117 → 2.191", "O8–Hf1 2.034 → 2.096", "Hf3–O4 2.292 → 2.231", "Hf2–Hf1 3.573 → 3.523"], "shortest_distances_between_a_vacancy's_neighbours_Å": ["Hf–In 2.94 → 2.93 (3.31 in the perfect crystal)", "Hf–In 3.18 → 3.05 (3.91 in the perfect crystal)", "Hf–Hf 3.57 → 3.52 (3.41 in the perfect crystal)"], "columns": "atom | place at x = 0, in Å from the defect's middle | move to x = 1, in Å | moments at x = 0 and 1, in μB | Bader charges likewise", "nearest_atoms": ["In1 | 0.53 0.31 0.15 | -0.07 0.00 0.04 | 0.00 0.06 | 0.96 0.90", "Hf1 | -1.74 -1.88 0.58 | 0.01 0.10 0.01 | 0.00 0.39 | 2.65 2.32", "O1 | 0.02 2.29 0.86 | 0.01 0.02 -0.01 | 0.00 0.00 | -1.34 -1.34", "O2 | 1.86 -0.72 1.59 | -0.01 0.00 0.00 | 0.00 0.00 | -1.38 -1.38", "Hf2 | -1.29 0.38 -2.15 | 0.00 -0.01 -0.01 | 0.00 0.02 | 2.65 2.65", "O3 | 0.41 1.40 -1.90 | 0.00 -0.01 0.01 | 0.00 0.00 | -1.34 -1.34", "O4 | -2.72 -0.79 -1.04 | -0.04 0.02 -0.04 | 0.00 0.02 | -1.44 -1.45", "O5 | 2.31 -0.85 -1.09 | 0.02 -0.01 -0.01 | 0.00 0.00 | -1.39 -1.39", "O6 | -0.96 -1.16 2.42 | -0.03 -0.06 0.07 | 0.00 0.02 | -1.38 -1.39", "O7 | -0.13 -1.19 -2.73 | 0.01 0.01 -0.03 | 0.00 0.01 | -1.38 -1.38", "O8 | 0.03 -2.85 0.80 | 0.01 -0.02 0.03 | 0.00 0.02 | -1.38 -1.38", "O9 | -3.27 -0.71 1.53 | -0.12 -0.03 0.06 | 0.00 0.05 | -1.41 -1.45", "Hf3 | -3.91 0.78 0.13 | 0.07 -0.03 0.01 | 0.00 0.12 | 2.76 2.70", "O10 | -2.37 -3.31 -0.85 | -0.01 0.02 -0.01 | 0.00 0.01 | -1.41 -1.41", "Hf4 | -2.14 0.34 3.18 | 0.00 -0.01 -0.04 | 0.00 0.09 | 2.77 2.72", "O11 | -2.77 -3.36 1.75 | -0.02 -0.02 0.01 | 0.00 0.01 | -1.40 -1.41", "Hf5 | -4.37 -2.25 2.74 | 0.01 -0.01 0.01 | 0.00 0.02 | 2.76 2.76"]}, "curves_in_HSE06": {"columns": "x | Q in u½Å | the cell's energy in eV above its own minimum, of In_Hf–v_O(-1) | of In_Hf–v_O(-2). Brackets mark a point that the curve leaves out, as one charge's electrons are changing their state there or before it, and a dash one that wasn't obtained.", "points": ["-2.09 | -4.93 | 2.600 | –", "-1.53 | -3.61 | 1.399 | –", "-1.00 | -2.36 | 0.598 | –", "-0.48 | -1.13 | 0.138 | (0.647)", "0.00 | 0.00 | 0.000 | (0.475)", "0.25 | 0.59 | 0.038 | 0.289", "0.50 | 1.18 | 0.152 | 0.133", "0.75 | 1.77 | 0.343 | 0.034", "1.00 | 2.35 | 0.612 | 0.000", "1.51 | 3.55 | 1.403 | 0.150", "2.01 | 4.73 | 2.506 | 0.610", "2.52 | 5.92 | 3.949 | 1.408", "3.04 | 7.16 | 5.797 | 2.607"]}, "repeats": {"HSE06_in_96_sites_at_one_k_point": {"note": "A relaxation energy is a rough one, from an extended curve.", "level_above_valence_band_eV": 5.47, "distance_u½Å": 2.29, "relaxation_energies_eV": [0.9, 0.79], "barriers_eV": {"electron": 0.1, "hole": "over 2.5"}}, "HSE06_in_288_sites_at_one_k_point": {"note": "A relaxation energy is a rough one, from an extended curve.", "level_above_valence_band_eV": 5.49, "distance_u½Å": 2.44, "relaxation_energies_eV": [0.9, 0.77], "barriers_eV": {"electron": 0.11, "hole": "over 2.5"}, "cross_sections_at_300_K_cm²": {"electron": 1.4e-18, "hole": "under 1e-24"}}}, "host_crystal": {"primitive_cell_Å": ["5.1136 0.0000 -0.0068", "0.0000 5.1816 0.0000", "-0.8647 0.0000 5.2237"], "supercell_matrix": [[-1, 2, -1], [1, 2, 1], [2, -1, -1]], "nearest_image_Å": 12.4, "means_over_directions_in_r²SCAN": {"optical_permittivity": 4.55, "static_permittivity": 17.6, "mean_longitudinal_optical_phonon_meV": 83}, "masses_of_one_band_and_valley_in_HSE06": {"electron": {"density_of_states": 1.6, "harmonic_mean": 1.3}, "hole": {"density_of_states": 3.1, "harmonic_mean": 2.7}}}, "notes_on_the_results": {"notes_with_values_in_HSE06_unless_they_name_another_method": ["In r²SCAN the level lies outside the gap, so one of the two charges would give up its carrier to a band."]}, "run_times": ["HSE06 relaxation and search for lower electronic states in our DFT code, 3 runs (143 atoms): 31 to 37 s each on one H200.", "HSE06 in our DFT code: both charges' relaxations, the points of both curves, and the searches for lower electronic states, 3 runs (95 to 287 atoms): 133 to 783 s each on one H200.", "HSE06 relaxation of the perfect supercell, and band edges in the primitive cell, in our DFT code, 3 runs (96 to 288 atoms): 12 to 42 s each on one H200.", "HSE06 electron–phonon couplings with the band edges in our DFT code, 2 runs (143 to 287 atoms): 146 to 460 s each on one H200.", "DD-r²SCAN in our DFT code: both charges' relaxations, the points of both curves, and the searches for lower electronic states (143 atoms): 281 s on one H200.", "DD-r²SCAN relaxation of the perfect supercell, and band edges in the primitive cell, in our DFT code (144 atoms): 17 s on one H200.", "HISS in our DFT code: both charges' relaxations, the points of both curves, and the searches for lower electronic states (143 atoms): 361 s on one H200.", "HISS relaxation of the perfect supercell, and band edges in the primitive cell, in our DFT code (144 atoms): 49 s on one H200.", "r²SCAN in our DFT code: both charges' relaxations, the points of both curves, and the searches for lower electronic states (143 atoms): 1,019 s on 32 vCPUs (AMD EPYC).", "r²SCAN relaxation of the perfect supercell, and band edges in the primitive cell, in our DFT code (144 atoms): 20 s on 32 vCPUs (AMD EPYC).", "two points in the RPA on HSE06's orbitals in our DFT code, in the small cell, 2 runs (95 atoms): 239 to 450 s each on one H200."]}